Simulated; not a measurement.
{"formula": "FePt12Cu3", "space_group": "P4/mmm", "property": "relaxed structure and formation energy", "method": {"name": "r²SCAN", "program": "our DFT code", "known_error": "On magnetic metals in our tests, it missed measured formation enthalpies by 0.08 eV per atom and volumes by 2% on average. Its competing phases and elements may have used any of our builds. Put on one zero, their energies agreed within 0.13 meV per atom in nine of ten, but about one magnetic run in fifty ended in another state."}, "notes": ["A learned potential took the relaxation's first steps, and DFT finished it. No distortion of lower symmetry was looked for, except any that an order of spins or orbitals brings, so the crystal may be unstable against one.", "The values with spin–orbit coupling rest on a further run, with no atom moved and the spins started along c. All the others leave it out. In our tests on six compounds, our DFT code and VASP differed by 0.01 eV per atom on average in the coupling's effect on the formation energy.", "The hull is built from a list of measured and predicted phases of these elements, in the same method. Most of those were relaxed by a learned potential and then loosely by DFT, which in a few left the potential's cell as it was.", "In our tests the cohesive energies of 22 transition metals missed by 0.4 eV per atom on average, and a compound carries its elements' errors in proportion.", "The states at the Fermi level are averaged over about 0.1 eV.", "A label such as Pt1 counts that element's sites, in the structure's order.", "The formation energy is relative to ferromagnetic bcc Fe, fcc Pt and fcc Cu.", "Our list of phases has no other structure of this formula, so none was compared.", "r²SCAN puts the magnetic metals Cr, Fe and Co too low in energy beside many of their compounds, so one that has been made can seem unstable, most of all where that element is among its competing phases. In our tests, the formation energies of CoSb, Co₂P, Zr₂Co, HfCo₂, FeGe, FeSi and Cr₃Si lay about 0.1 to 0.2 eV per atom above measured ones, but those of Pt's alloys with Cr or Fe (CrPt₃, FePt, FePt₃ and Fe₃Pt) lay about as far below.", "r²SCAN can give a metal moments that are too large, or that the real one lacks, and can choose the wrong order."], "caution": "Some of these results are doubtful; see the notes after them.", "values": {"formation_energy_eV_per_atom": -0.177, "energy_above_hull_meV_per_atom": 5, "cohesive_energy_eV_per_atom": 5.46, "band_gap_eV": 0.0, "states_at_fermi_level_per_eV_per_atom": 0.87, "unenhanced_sommerfeld_coefficient_mJ_per_K2_per_mol_of_atoms": 2.04, "density_g_per_cm3": 18.54, "volume_Å3_per_atom": 14.48, "magnetic_order": "ferromagnetic", "kind_of_order_is_decided_in_this_method": false, "net_moment_μB_per_formula_unit": 4.74, "formation_energy_with_spin_orbit_eV_per_atom": -0.162, "band_gap_with_spin_orbit_eV": 0.0, "states_at_fermi_level_with_spin_orbit_per_eV_per_atom": 0.9, "dimensions_of_bonding": 3, "is_polar": false, "nearest_neighbours_Å": {"Fe–Pt": 2.73, "Pt–Cu": 2.73, "Pt–Pt": 2.73}, "neighbours": {"Fe": "12 Pt (8 at 2.73 and 4 at 2.74 Å) [cuboctahedron]", "Pt1": "8 Pt at 2.73 Å and 4 Fe at 2.74 Å [cuboctahedron]", "Pt2, Pt3 and Pt5": "8 Pt at 2.73 to 2.74 Å and 4 Cu at 2.73 to 2.74 Å [cuboctahedron]", "Pt4": "2 Fe at 2.73 Å, 8 Pt (2 at 2.73 and 6 at 2.74 Å) and 2 Cu at 2.75 Å [cuboctahedron]", "Cu1 and Cu2": "12 Pt at 2.73 to 2.75 Å [cuboctahedron]"}, "shortest_distances_of_other_pairs_Å": {"Cu–Cu": 3.85, "Fe–Fe": 3.87, "Fe–Cu": 3.88}, "lowest_mixture_of_other_formulas": [{"formula": "Pt3Cu", "space_group": "Cmmm", "share_of_atoms": 0.5, "formation_energy_eV_per_atom": -0.141, "structure_is_from": "Alexandria"}, {"formula": "FePt6Cu", "space_group": "P4/mmm", "share_of_atoms": 0.5, "formation_energy_eV_per_atom": -0.224, "structure_is_from": "Alexandria"}], "energy_above_that_mixture_meV_per_atom": 5}, "structure": {"cell": {"a": 3.873, "c": 15.444}, "sites": [["Fe", "1a", 0, 0, 0], ["Pt", "1c", 0.5, 0.5, 0], ["Pt", "1d", 0.5, 0.5, 0.5], ["Pt", "2h", 0.5, 0.5, 0.2503], ["Pt", "4i", 0, 0.5, 0.1245], ["Pt", "4i", 0, 0.5, 0.3753], ["Cu", "1b", 0, 0, 0.5], ["Cu", "2g", 0, 0, 0.251]], "relaxed_in": "r²SCAN", "before_relaxation": {"source": "a calculated one from the Alexandria database", "space_group": "P4/mmm", "cell": {"a": 3.902, "c": 15.633}, "sites": [["Fe", "1a", 0, 0, 0], ["Pt", "1c", 0.5, 0.5, 0], ["Pt", "1d", 0.5, 0.5, 0.5], ["Pt", "2h", 0.5, 0.5, 0.25], ["Pt", "4i", 0, 0.5, 0.1242], ["Pt", "4i", 0, 0.5, 0.375], ["Cu", "1b", 0, 0, 0.5], ["Cu", "2g", 0, 0, 0.2505]]}}, "notes_on_the_results": {"notes": ["The relaxed crystal is itself among the listed phases, one from Alexandria.", "The magnetic order is undecided, since the lowest states are too close to rank with confidence."]}, "run_times": {"relaxation_and_ground_state": ["The learned potential PET-OMat, first guess at the structure, which DFT may not use (16 atoms): 14 s on 4 vCPUs (Intel Xeon).", "Our DFT code, r²SCAN single point, 4 runs (16 atoms): from 20 s (196 k-points, light settings) to 57 s (196 k-points, spin-polarised, light settings) on 4 vCPUs (Intel Xeon), summing to 2.5 min.", "Our DFT code, r²SCAN single point, 11 runs (spin-polarised): from 11 s (16 atoms, 256 k-points, light settings) to 6.9 min (64 atoms, 288 k-points) on 16 vCPUs, summing to 14 min.", "Our DFT code, r²SCAN relaxation, 3 runs (spin-polarised, 4 steps): from 19 s (16 atoms, 196 k-points) to 2.4 min (64 atoms, 50 k-points) on 16 vCPUs (AMD EPYC), summing to 3.2 min.", "Our DFT code, r²SCAN single point with band energies (16 atoms, 1,152 k-points, bands at 111 k-points, spin-polarised): 48 s on 16 vCPUs (AMD EPYC).", "Our DFT code, r²SCAN single point with density of states (16 atoms, 98 k-points, 784-point k-mesh for the density of states, spin-polarised): 22 s on 16 vCPUs (AMD EPYC).", "Our DFT code, r²SCAN+SOC single point with density of states (16 atoms, 98 k-points, 784-point k-mesh for the density of states): 79 s on 16 vCPUs (AMD EPYC).", "Together these used 5.5 vCPU-hours."]}}